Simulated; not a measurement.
{"series": "CH2CH2OH* → CH2CHOH* + H*, on the clean faces of conductors", "what_changes": "the face", "about": "These values are gathered from the members' own records, and the series may have further members that aren't given here. A pair of members is compared in the methods that have both. The methods disagree on it if two put it in opposite orders, each by more than any stated margin, and it's otherwise too close to tell if one is within that margin. Signs are counted likewise. A percentage is null where the mean size is within the margin. Agreement between methods doesn't show that they're right.", "quantities": [{"quantity": "the reaction's energy, in eV", "methods_and_checks": ["Plane-wave PAW DFT. rev-vdW-DF2 made the structures and vibrations, from starts that learned potentials proposed, and r²SCAN+rVV10, optB88-vdW and RPBE are single points on those structures. optB88-vdW is close kin to rev-vdW-DF2, so their agreement shows little, and RPBE has no dispersion, so it binds large fragments too weakly. A star marks what is adsorbed. Each fragment is alone in its cell on a clean face, where a film that grows is crowded and rough. Energies are electronic, with no zero-point energy unless they say so. Against 9 binding energies of H, O and small molecules on Ru, Rh and Ir, derived from measurements, the mean absolute error was 0.33 eV (29% of the mean size) in rev-vdW-DF2, 0.49 (43%) in r²SCAN+rVV10, 0.33 (29%) in optB88-vdW and 0.29 (25%) in RPBE. In rev-vdW-DF2, all of them were too strong. RPBE's error is mostly that of NH₃ and two alkanes, which it binds too weakly or not at all. In rev-vdW-DF2, 7 differences between them of over 0.2 eV (0.61 on average) were 25% off, and 100% had the right sign. So rev-vdW-DF2 missed our pass mark (0.2 eV and 25%, with differences under 50% off and 85% right in sign). Trends between faces are barely tested. No measured case had a halogen, a precursor or a large ligand, or was on Mo or a compound."], "members": [{"member": "Co(0001)", "rev-vdW-DF2": -0.39, "r²SCAN+rVV10": -0.35, "optB88-vdW": -0.28, "RPBE": -0.17}, {"member": "Cu(111)", "rev-vdW-DF2": 0.09, "r²SCAN+rVV10": 0.06, "optB88-vdW": 0.13, "RPBE": 0.06}, {"member": "Ir(111)", "rev-vdW-DF2": -0.23, "r²SCAN+rVV10": -0.28, "optB88-vdW": -0.15, "RPBE": -0.06}, {"member": "Mo(110)", "rev-vdW-DF2": -0.5, "r²SCAN+rVV10": -0.53, "optB88-vdW": -0.41, "RPBE": -0.42}, {"member": "Ni(111)", "rev-vdW-DF2": -0.35, "r²SCAN+rVV10": -0.27, "optB88-vdW": -0.18, "RPBE": -0.16}, {"member": "Pt(111)", "rev-vdW-DF2": -0.35, "r²SCAN+rVV10": -0.42, "optB88-vdW": -0.25, "RPBE": -0.28}, {"member": "Rh(111)", "rev-vdW-DF2": -0.3, "r²SCAN+rVV10": -0.35, "optB88-vdW": -0.19, "RPBE": -0.11}, {"member": "Ru(0001)", "rev-vdW-DF2": -0.39, "r²SCAN+rVV10": -0.45, "optB88-vdW": -0.28, "RPBE": -0.23}, {"member": "W(110)", "rev-vdW-DF2": -0.6, "r²SCAN+rVV10": -0.77, "optB88-vdW": -0.48, "RPBE": -0.47}], "agreement": {"margin": 0.05, "all methods but RPBE": {"on_each_member's_sign": {"agree": 9, "disagree": 0}, "on_each_pair's_order": {"agree": 25, "disagree": 0, "too_close_to_tell": 11}}, "all methods": {"on_each_member's_sign": {"agree": 9, "disagree": 0}, "on_each_pair's_order": {"agree": 24, "disagree": 0, "too_close_to_tell": 12}}, "r²SCAN+rVV10 against rev-vdW-DF2": {"on_each_member's_sign": {"agree": 9, "disagree": 0}, "on_each_pair's_order": {"agree": 26, "disagree": 0, "too_close_to_tell": 10}, "mean_difference": -0.0378, "mean_absolute_difference_as_percent_of_the_mean_size": 18.1, "mean_absolute_difference_in_changes_between_members_as_percent_of_their_mean_size": 37.2}, "optB88-vdW against rev-vdW-DF2": {"on_each_member's_sign": {"agree": 9, "disagree": 0}, "on_each_pair's_order": {"agree": 26, "disagree": 0, "too_close_to_tell": 10}, "mean_difference": 0.103, "mean_absolute_difference_as_percent_of_the_mean_size": 29.1, "mean_absolute_difference_in_changes_between_members_as_percent_of_their_mean_size": 18.2}, "RPBE against rev-vdW-DF2": {"on_each_member's_sign": {"agree": 9, "disagree": 0}, "on_each_pair's_order": {"agree": 26, "disagree": 0, "too_close_to_tell": 10}, "mean_difference": 0.131, "mean_absolute_difference_as_percent_of_the_mean_size": 38.8, "mean_absolute_difference_in_changes_between_members_as_percent_of_their_mean_size": 42.7}}}, {"quantity": "the barrier, as the rise from the reactants to the highest of them, the top and the products, in eV", "methods_and_checks": ["Plane-wave PAW DFT. rev-vdW-DF2 made the structures and vibrations, from starts that learned potentials proposed, and r²SCAN+rVV10, optB88-vdW and RPBE are single points on those structures. optB88-vdW is close kin to rev-vdW-DF2, so their agreement shows little, and RPBE has no dispersion, so it binds large fragments too weakly. A star marks what is adsorbed. Each fragment is alone in its cell on a clean face, where a film that grows is crowded and rough. Energies are electronic, with no zero-point energy unless they say so. Against 15 barriers of small molecules on Ru, Rh, Ir and NiAl, derived from measurements (three are those of functionals that match molecular beams, one of them RPBE), the mean absolute error was 0.41 eV (46% of the mean size) in rev-vdW-DF2, 0.50 (55%) in r²SCAN+rVV10, 0.35 (39%) in optB88-vdW and 0.16 (18%) in RPBE. On average rev-vdW-DF2 put the 7 from the gas 0.56 eV (77%) too low, the 5 splittings on the surface 0.29 eV (31%) too low and the 3 recombinations 0.28 eV (22%) too high. In rev-vdW-DF2, 29 differences between them of over 0.2 eV (0.87 on average) were 58% off, and 86% had the right sign. So rev-vdW-DF2 missed our pass mark (0.2 eV and 25%, with differences under 50% off and 85% right in sign). RPBE met it. Trends between faces are barely tested. No measured case had a halogen, a precursor or a large ligand, or was on Mo or a silicide."], "members": [{"member": "Co(0001)", "rev-vdW-DF2": 0.36, "r²SCAN+rVV10": 0.39, "optB88-vdW": 0.49, "RPBE": 0.58}, {"member": "Cu(111)", "rev-vdW-DF2": 0.9, "r²SCAN+rVV10": 0.87, "optB88-vdW": 1.02, "RPBE": 0.97}, {"member": "Ir(111)", "rev-vdW-DF2": 0.6, "r²SCAN+rVV10": 0.67, "optB88-vdW": 0.64, "RPBE": 0.55}, {"member": "Mo(110)", "rev-vdW-DF2": 0.31, "r²SCAN+rVV10": 0.32, "optB88-vdW": 0.43, "RPBE": 0.37}, {"member": "Ni(111)", "rev-vdW-DF2": 0.4, "r²SCAN+rVV10": 0.38, "optB88-vdW": 0.59, "RPBE": 0.65}, {"member": "Pt(111)", "rev-vdW-DF2": 0.46, "r²SCAN+rVV10": 0.52, "optB88-vdW": 0.51, "RPBE": 0.46}, {"member": "Rh(111)", "rev-vdW-DF2": 0.54, "r²SCAN+rVV10": 0.52, "optB88-vdW": 0.65, "RPBE": 0.7}, {"member": "Ru(0001)", "rev-vdW-DF2": 0.44, "r²SCAN+rVV10": 0.43, "optB88-vdW": 0.57, "RPBE": 0.58}, {"member": "W(110)", "rev-vdW-DF2": 0.34, "r²SCAN+rVV10": 0.26, "optB88-vdW": 0.5, "RPBE": 0.49}], "agreement": {"margin": 0.05, "all methods but RPBE": {"on_each_member's_sign": {"agree": 9, "disagree": 0}, "on_each_pair's_order": {"agree": 23, "disagree": 3, "too_close_to_tell": 10}}, "all methods": {"on_each_member's_sign": {"agree": 9, "disagree": 0}, "on_each_pair's_order": {"agree": 20, "disagree": 6, "too_close_to_tell": 10}}, "r²SCAN+rVV10 against rev-vdW-DF2": {"on_each_member's_sign": {"agree": 9, "disagree": 0}, "on_each_pair's_order": {"agree": 28, "disagree": 0, "too_close_to_tell": 8}, "mean_difference": 0.00111, "mean_absolute_difference_as_percent_of_the_mean_size": 7.6, "mean_absolute_difference_in_changes_between_members_as_percent_of_their_mean_size": 28.1}, "optB88-vdW against rev-vdW-DF2": {"on_each_member's_sign": {"agree": 9, "disagree": 0}, "on_each_pair's_order": {"agree": 25, "disagree": 1, "too_close_to_tell": 10}, "mean_difference": 0.117, "mean_absolute_difference_as_percent_of_the_mean_size": 24.1, "mean_absolute_difference_in_changes_between_members_as_percent_of_their_mean_size": 27.5}, "RPBE against rev-vdW-DF2": {"on_each_member's_sign": {"agree": 9, "disagree": 0}, "on_each_pair's_order": {"agree": 21, "disagree": 4, "too_close_to_tell": 11}, "mean_difference": 0.111, "mean_absolute_difference_as_percent_of_the_mean_size": 25.3, "mean_absolute_difference_in_changes_between_members_as_percent_of_their_mean_size": 60.1}}}]}